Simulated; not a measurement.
{"formula": "La2Ni3RuSn4", "space_group": "P-4m2", "property": "electric field gradients and quadrupole couplings", "method": {"name": "r²SCAN", "program": "our DFT code", "known_error": "In our tests on 74 crystals, 83 quadrupole couplings of various elements lay typically 10% from the measured ones, and within 25% four times in five, though small ones can be far off."}, "notes": ["The gradients are for atoms at rest. Vzz is the tensor's principal value of largest size. A coupling is the size of eQVzz/h, for the isotope's tabulated quadrupole moment Q (Stone, IAEA, INDC(NDS)-0833, 2021). A site's number counts its element's sites in the structure's order.", "Spin–orbit coupling is left out, which can move the gradients at and beside Sn. In our tests it moved some heavy elements' by next to nothing, and Bi's in Bi₂Se₃ by over half."], "caution": "Some of these results are doubtful; see the notes after them.", "values": {"sites": {"La": {"Vzz_1e21_V_per_m2": -2.3, "asymmetry": 0.83, "Vzz_axis": "at right angles to c", "isotope": "139La", "quadrupole_coupling_size_MHz": 11.5, "highest_NQR_line_MHz": 2.27}, "Ni1": {"Vzz_1e21_V_per_m2": -2.29, "asymmetry": 0.0, "isotope": "61Ni", "quadrupole_coupling_size_MHz": 8.99, "highest_NQR_line_MHz": 4.49}, "Ni2": {"Vzz_1e21_V_per_m2": -1.68, "asymmetry": 0.09, "isotope": "61Ni", "quadrupole_coupling_size_MHz": 6.56, "highest_NQR_line_MHz": 3.29}, "Ru": {"Vzz_1e21_V_per_m2": -3.53, "asymmetry": 0.0, "isotope": "101Ru", "quadrupole_coupling_size_MHz": 39.3, "highest_NQR_line_MHz": 11.8}, "Sn1": {"Vzz_1e21_V_per_m2": -13.8, "asymmetry": 0.0}, "Sn2": {"Vzz_1e21_V_per_m2": -13.9, "asymmetry": 0.0}, "Sn3": {"Vzz_1e21_V_per_m2": 6.02, "asymmetry": 0.18}}}, "structure": {"cell": {"a": 4.434, "c": 10.49}, "sites": [["La", "2g", 0, 0.5, 0.2477], ["Ni", "1a", 0, 0, 0], ["Ni", "2g", 0, 0.5, 0.6261], ["Ru", "1b", 0.5, 0.5, 0], ["Sn", "1c", 0.5, 0.5, 0.5], ["Sn", "1d", 0, 0, 0.5], ["Sn", "2g", 0, 0.5, 0.8681]], "relaxed_in": "r²SCAN", "starting_structure": "a calculated one from the Alexandria database"}, "ground_state": {"method": "r²SCAN", "program": "our DFT code", "energy_above_hull_meV_per_atom": 36, "magnetic_order": "none"}, "notes_on_the_results": {"notes": ["The gradient at Ni1 and Ni2 is less sure than the known error says. In our repeats of gradients over 0.3 × 10²¹ V/m² that passed our other checks, our DFT code's and VASP's sizes differed by over a quarter at 17 of 48 sites of Ni and 12 of 44 of Ir, against 4% of all others.", "At Ni1, Ni2, Ru, Sn1, Sn2 and Sn3, a coarser mesh of k-points may change the gradient by up to a quarter, or by 0.04 × 10²¹ V/m² where it is small.", "Where the asymmetry is near 1, Vzz's sign and axis say little."]}, "run_times": {"this_property": ["Our DFT code, r²SCAN single point with electric field gradients, 2 runs (10 atoms): 20 s (968 k-points) and 46 s (1,960 k-points) on 16 vCPUs (AMD EPYC)."]}}